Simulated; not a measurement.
{"formula": "Cs4AuBrF2", "space_group": "I4/mmm", "property": "band gap", "method": {"name": "HSE06, without phonons or spin–orbit coupling, but for the values that name the coupling", "program": "dft", "known_error": "In our tests on 150 semiconductors to which it gave 1 to 4 eV, HSE06 missed the measured gap by 0.3 eV on average, and was up to about 1 eV too narrow in ionic ones."}, "notes": ["The change that spin–orbit coupling makes to the gap is from HSE06 made self-consistent with it.", "In our tests on 16 gaps under 4 eV, HSE06 with the coupling was 0.2 eV narrower than measured on average, and it can be 1 eV narrower in an ionic crystal.", "Coordinates of k are in the reciprocal axes of the conventional cell."], "values": {"band_gap_eV": 3.54, "gap_type": "direct", "valence_top_at": "zone-boundary point k = (0, 0, 1)", "conduction_bottom_at": "zone-boundary point k = (0, 0, 1)", "least_direct_gap_eV": 3.54, "band_gap_with_spin_orbit_eV": 3.23, "least_direct_gap_with_spin_orbit_eV": 3.23}, "structure": {"cell": {"a": 8.094, "c": 9.124}, "sites": [["Cs", "8f", 0.25, 0.25, 0.25], ["Au", "2a", 0, 0, 0], ["Br", "2b", 0, 0, 0.5], ["F", "4d", 0, 0.5, 0.25]], "relaxed_in": "r²SCAN+rVV10", "starting_structure": "a calculated one from the Alexandria database"}, "ground_state": {"method": "r²SCAN+rVV10", "program": "dft", "energy_above_hull_meV_per_atom": 111, "band_gap_eV": 3.31, "band_gap_with_spin_orbit_eV": 2.99, "magnetic_order": "none"}, "run_times": {"this_property": ["HSE06 single point with band energies (8 atoms, 16 k-points, bands at 2 k-points): 8 s on 16 vCPUs (Intel Xeon).", "HSE06 single point (8 atoms, 16 k-points): 9 s on 16 vCPUs (Intel Xeon).", "HSE06+SOC single point (8 atoms, 16 k-points): 37 s on 16 vCPUs (Intel Xeon).", "Together these used 14 vCPU-minutes."]}}